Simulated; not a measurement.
{"formula": "ScMgZrCu", "space_group": "P4mm", "property": "plasma frequency and Fermi velocity", "method": {"name": "r²SCAN", "program": "The DFT code and BoltzTraP2 26.3.1", "known_error": "In our tests on 28 metals, its plasma frequencies missed the measured ones by 13% in the median and were mostly too high, most of all in the magnets Fe and FeSn, at 1.7 and 2.6 times the measured."}, "notes": ["BoltzTraP2 interpolated the bands from 243 irreducible k-points. The sums over the Fermi surface are at 300 K, without spin–orbit coupling. The plasma frequency is Drude's, unscreened. All electrons are taken to have one mean free path λ, which isn't calculated. Correlations that make electrons heavier are left out.", "These are the figures of the magnetic order that is given, and can change much with that order."], "caution": "The crystal's structure or ground state is in some doubt; see the notes after the results.", "structure": {"cell": {"a": 3.118, "c": 8.118}, "sites": [["Sc", "1a", 0, 0, 0], ["Mg", "1a", 0, 0, 0.4138], ["Zr", "1b", 0.5, 0.5, 0.7162], ["Cu", "1b", 0.5, 0.5, 0.2095]], "relaxed_in": "r²SCAN", "starting_structure": "a calculated one from the Alexandria database"}, "values": {"plasma_frequency_eV": 3.88, "rms_fermi_velocity_1e5_m_per_s": 3.41, "resistivity_times_mean_free_path_1e-16_ohm_m2": 12.5, "lowest_plasma_frequency_eV": 3.2, "highest_plasma_frequency_eV": 4.18, "resistivity_times_mean_free_path_along_best_axis_1e-16_ohm_m2": 10.7, "resistivity_times_mean_free_path_along_worst_axis_1e-16_ohm_m2": 18.4, "spin_polarisation_of_current_percent": -7}, "ground_state": {"method": "r²SCAN", "program": "dft", "energy_above_hull_meV_per_atom": 90, "magnetic_order": "ferromagnetic", "kind_of_order_is_decided_in_this_method": false}, "notes_on_the_results": {"notes": ["The plasma frequency is 4.18 eV in the ab plane and 3.20 along c, with a root mean square of 3.88.", "The resistivity times λ is 10.7 × 10⁻¹⁶ Ω m² in the ab plane and 18.4 along c, with a harmonic mean of 12.5.", "The mean plasma frequency is 2.65 eV for the majority spin and 2.84 eV for the minority spin, which add in squares. In these sums the two spins have 0.34 and 0.64 states per eV and atom, with root-mean-square velocities of 3.95 and 3.08 × 10⁵ m/s. With one relaxation time, the current's spin polarisation is 7%, in favour of the minority spin.", "The remaining notes are on the crystal's structure and ground state.", "The magnetic order is undecided, since the lowest states are too close to rank with confidence. DFT often gives a metal weak moments that the real one lacks, so this one's may not be real."]}, "run_times": {"this_property": ["r²SCAN single point with band energies, 3 runs (4 atoms, 2,700 k-points, spin-polarised): from 23 s (bands at 105 k-points) to 28 s (bands at 243 k-points) on 16 vCPUs (AMD EPYC), summing to 78 s.", "BoltzTraP2, band interpolation and Boltzmann transport, 2 runs (4 atoms, 7 bands): 8 s (105 irreducible k-points) and 8 s (243 irreducible k-points) on 4 vCPUs (AMD EPYC).", "Together these used 22 vCPU-minutes."]}}